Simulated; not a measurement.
{"formula": "KCaP3O9", "space_group": "P-6c2", "property": "orbital make-up of the electronic states", "method": {"name": "r²SCAN, with Löwdin's projections of the states", "program": "our DFT code", "known_error": "In our tests on 61 crystals, our DFT code and VASP agreed within 0.05 eV on a centre and 1 point on a share nine times in ten, but another choice of orbitals often changes a share by 10 to 60% of itself, and typically moves a centre by 0.1 eV, or by 0.3 for an early metal's d and 0.7 for a metal's p."}, "notes": ["Our DFT code projects the states on free atoms' orbitals, made orthogonal by Löwdin's method, and our own script averages over energy, so counts and shares are approximate.", "A shell's centre is the mean energy of the middle 80% of its filled states, over all its element's atoms, and its marks are the means around their 10% and 90% points. Its count includes its share of the bonds, so a formally empty shell has one too.", "Energies are from the valence-band top, and states are counted down to −12 eV, or −17 for K 3p. A shell may have gaps between its marks, so its centre is a mean and needn't be a level. Weight in a distant band can pull a mark far out, and the centre too.", "The shares of the highest filled and the lowest empty state are means over any states that are degenerate with them. Those within 0.3 eV can differ, since a flatter band nearby can outweigh that state.", "The empty d shell of Ca is projected on for the shares, and not for the counts.", "The d shell of Ca is wide enough to take in part of the neighbours' states, so its weight in the filled states can be too high.", "The remaining notes are on the crystal's structure and ground state.", "The gap in r²SCAN is typically 20 to 30% too narrow, by our tests."], "caution": "Some of these results are doubtful; see the notes after them.", "structure": {"cell": {"a": 6.813, "c": 10.429}, "sites": [["K", "2a", 0, 0, 0], ["Ca", "2c", "1/3", "2/3", 0], ["P", "6k", 0.4352, 0.0641, 0.25], ["O", "6k", 0.4402, 0.3016, 0.25], ["O", "12l", 0.0541, 0.3845, 0.1275]], "relaxed_in": "r²SCAN", "starting_structure": "a measured one from the Crystallography Open Database"}, "values": {"filled_shells": {"K 3p": {"electrons_per_atom": 6.0, "centre_eV": -10.77, "lower_mark_eV": -10.8, "upper_mark_eV": -10.6}, "P 3p": {"electrons_per_atom": 1.1, "centre_eV": -5.65, "lower_mark_eV": -10.2, "upper_mark_eV": -2.0}, "O 2p": {"electrons_per_atom": 5.1, "centre_eV": -2.82, "lower_mark_eV": -7.1, "upper_mark_eV": -0.5}}, "shares_within_0.3_eV_of_the_valence_band_top_percent": {"O 2p": 98, "the rest": 1}, "shares_within_0.3_eV_of_the_conduction_band_bottom_percent": {"O 2p": 3, "the rest": 96}, "shares_of_the_highest_filled_state_percent": {"O 2p": 99, "the rest": 1}, "shares_of_the_lowest_empty_state_percent": {"O 2p": 2, "the rest": 98}}, "ground_state": {"method": "r²SCAN", "program": "our DFT code", "energy_above_hull_meV_per_atom": 1, "magnetic_order": "none"}, "notes_on_the_results": {"notes": ["What a shell has below the lowest energy that is counted, as in the 2s bands of N, O and F, is left out, so its count can be short. That limit may run through a band here, so the marks and centres of P 3p may depend on it.", "The highest energy at which K 3p holds most of the states is −10.69 eV, and the next band begins 0.15 eV above that.", "The rest of the states lies in shells that aren't named, such as most elements' outer s, or in no orbital, as between the atoms. At the conduction-band bottom it is so large that the named shells are a poor description. Most metals' empty p shells aren't projected on, so their neighbours' counts and shares take in part of that weight."]}, "run_times": {"this_property": ["Our DFT code, r²SCAN single point with density of states, 2 runs (28 atoms, 75 k-points, 600-point k-mesh for the density of states): 37 to 39 s each on 16 vCPUs (AMD EPYC).", "Of these, the runs added for the analysis of the shells (methods run: r²SCAN) used 9.9 vCPU-minutes.", "Of these, the runs added for the analysis of the band edges (methods run: r²SCAN) used 10 vCPU-minutes.", "A calculation may also rest on runs that weren't added for it."]}}